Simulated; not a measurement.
{"formula": "AgPbH2Cl8", "space_group": "P-1", "property": "refractive index and optical absorption", "method": {"name": "r²SCAN+rVV10 by independent particles, moved to HSE06's gap, without excitons, local fields, phonons or spin–orbit coupling", "program": "dft", "known_error": "We have no test on magnets, and in our tests on 54 other crystals with direct gaps over 1.2 eV, it missed the refractive index measured below the gap by 3% on average."}, "notes": ["The onsets share the error of HSE06's gap. We have no test on such magnets, and in our tests on 44 magnetic insulators of 3d metals HSE06 missed the measured gap by 0.7 eV on average.", "The remaining notes are on the crystal's structure and ground state.", "Without a U, the gap in r²SCAN+rVV10 of a compound with moments on an open d shell can be several times too narrow.", "r²SCAN+rVV10 can choose the wrong magnetic order, or give one to a crystal that really has none."], "caution": "Some of these results are doubtful; see the notes after them.", "values": {"refractive_index_at_long_wavelengths": 2.03, "electronic_permittivity": 4.1, "refractive_index_at_589_nm": 2.09, "refractive_index_at_589_nm_by_polarisation": {"at 27° from b": 1.94, "nearly perpendicular to the ab plane": 2.08, "at 32° from a": 2.26}, "birefringence_at_long_wavelengths": 0.377, "birefringence_at_589_nm": 0.322, "abbe_number": null, "onset_of_direct_absorption_at_1_per_μm_eV": 1.71, "onset_above_band_gap_eV": 0.03, "onset_of_direct_absorption_at_10_per_μm_eV": 1.72, "direct_absorption_at_589_nm_per_μm": 0.15, "efficiency_of_an_ideal_solar_cell_0.5_μm_thick_by_direct_absorption_percent": 19.6}, "structure": {"cell": {"a": 6.092, "b": 6.516, "c": 7.32, "alpha": 88.87, "beta": 89.3, "gamma": 85.31}, "sites": [["Ag", "1a", 0, 0, 0], ["Pb", "1b", 0, 0, 0.5], ["H", "2i", 0.2651, 0.3413, 0.1828], ["Cl", "2i", 0.235, 0.8255, 0.2412], ["Cl", "2i", 0.2369, 0.8299, 0.7604], ["Cl", "2i", 0.2394, 0.2929, 0.4899], ["Cl", "2i", 0.2732, 0.3417, 0.0047]], "relaxed_in": "r²SCAN+rVV10", "starting_structure": "a calculated one from the Alexandria database"}, "ground_state": {"method": "r²SCAN+rVV10", "program": "dft", "energy_above_hull_meV_per_atom": 46, "magnetic_order": "antiferromagnetic"}, "notes_on_the_results": {"notes": ["Every transition is moved up by 1.01 eV, which makes the least direct gap 1.71 eV, as in HSE06. The band gap in HSE06 is 1.69 eV, and without phonons nothing is absorbed between the two.", "The transition across r²SCAN+rVV10's least direct gap is weak: its Kane energy 2|p|²/m is 0.03 eV, as a mean over polarisations. No transition at that point up to 3.0 eV higher has a mean Kane energy of 1 eV. But absorption is strong just above that gap, so the transition across the least direct gap doesn't describe the edge.", "Some polarisation reaches 1 per μm at 1.71 eV, but from 1.88 to 2.23 eV none does, and only at 2.39 eV do they all. The first polarisation lies along c and the last at 18° from b, 88° apart. In between, the strongest absorption falls back to 0.31 per μm, at 2.10 eV.", "Up to 9 eV, the mean ε₂, smoothed by 0.1 eV, has 5 peaks, of which the lowest in energy and the most prominent are 1.3 at 2.4 eV, 4.3 at 3.8 eV, 1.7 at 4.9 eV and 2.5 at 5.6 eV.", "Light of 589 nm lies above the direct gap, so the index there is the real part of a complex one, which we haven't tested and which can change fast with the wavelength. The mean index rises by 0.3616 from 656 to 486 nm, for an Abbe number of 3.0, which doesn't count, since the crystal absorbs at or near those wavelengths.", "Sunlight (AM1.5G) offers 22.8 mA/cm² above the band gap of 1.69 eV, of which a film 500 nm thick on a mirror, with no reflection at its front, absorbs 15.4. With only the radiative loss of a perfect absorber with that gap, a film's efficiency would be 19.6%. That is as uncertain as the absorption near the edge.", "The shift exceeds the gap that it corrects, so the strength of the absorption near the edge is uncertain. Where that absorption is strong, the index is uncertain too, even at long wavelengths. In a magnet one shift for all transitions is crude, and those within an ion's own shell, which colour many such crystals, are missing. Local fields would lower the index and the absorption most for light polarised perpendicular to its chains. If p, d or f levels of Pb form a band edge, spin–orbit coupling mixes them, which can brighten a weak or forbidden transition, though not one that parity forbids, and can shrink the spread between polarisations.", "A weaker band lies below the main absorption, and the onset at 1 per μm may be either's."]}, "run_times": {"this_property": ["HSE06 single point with band energies (24 atoms, 3×3×3 k-mesh, bands at 13 k-points, spin-polarised): 92 s on 32 vCPUs (Intel Xeon).", "r²SCAN+rVV10 single point with independent-particle optics (24 atoms, 72 k-points, 36-point k-mesh for the optics, 197 bands, k·p interpolation between the k-points, spin-polarised): 83 s on 16 vCPUs (Intel Xeon).", "r²SCAN+rVV10 single point with independent-particle optics (24 atoms, 72 k-points, 1 k-point for the optics, 36 empty bands, spin-polarised): 54 s on 16 vCPUs (Intel Xeon).", "Together these used 86 vCPU-minutes."]}}